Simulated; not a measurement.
{"formula": "Li2Sn(OH)6·2H2O", "space_group": "P2_1/c", "property": "spin–orbit splittings at the band edges", "method": {"name": "r²SCAN with spin–orbit coupling", "program": "dft", "known_error": "In our tests on 11 semiconductors with no atom heavier than tellurium, r²SCAN's split-off energies were typically 5% under the measured ones (in Carrier and Wei, arXiv:cond-mat/0403409), while its gaps are usually too narrow, and its spin splittings have had only one test against measurement (Sakano et al., arXiv:1205.3005)."}, "notes": ["The bands, and so the gap, were made self-consistent with spin–orbit coupling, with no atom moved.", "The crystal has an inversion, which with time reversal keeps every level twofold, so no band's spins are split.", "Coordinates of k are in the reciprocal axes of the conventional cell.", "The remaining notes are on the crystal's structure and ground state.", "The gap in r²SCAN is typically 20 to 30% too narrow, by our tests."], "structure": {"cell": {"a": 4.942, "b": 6.95, "c": 10.553, "beta": 107.89}, "sites": [["Li", "4e", 0.3853, 0.2224, 0.321], ["Sn", "2a", 0, 0, 0], ["O", "4e", 0.1906, 0.0121, 0.376], ["O", "4e", 0.1952, 0.043, 0.8555], ["O", "4e", 0.2264, 0.7518, 0.0688], ["O", "4e", 0.3182, 0.1652, 0.1322], ["H", "4e", 0.0459, 0.5263, 0.7907], ["H", "4e", 0.0944, 0.6708, 0.0974], ["H", "4e", 0.2104, 0.5944, 0.94], ["H", "4e", 0.3443, 0.2206, 0.5852], ["H", "4e", 0.3525, 0.547, 0.3625]], "relaxed_in": "r²SCAN", "starting_structure": "a calculated one from the Materials Project"}, "values": {"r²SCAN_gap_without_the_coupling_eV": 4.87, "r²SCAN_gap_with_the_coupling_eV": 4.87, "valence_top_at": "near k = (0.21, 0, −0.15)", "conduction_bottom_at": "Γ", "valence_spin_splitting_meV": 0, "valence_spin_splitting_coefficient_α_eV_Å": 0, "conduction_spin_splitting_meV": 0, "conduction_spin_splitting_coefficient_α_eV_Å": 0}, "ground_state": {"method": "r²SCAN", "program": "dft", "energy_above_hull_meV_per_atom": 0, "magnetic_order": "none"}, "notes_on_the_results": {"notes": ["Without the coupling, neither edge is a threefold level that lies clear of the other bands, so no split-off energy is given."]}, "run_times": {"this_property": ["r²SCAN+SOC single point with band energies (42 atoms, 30 k-points, with a search for the band edges over many further k-points): 27 s on 16 vCPUs (AMD EPYC)."]}}